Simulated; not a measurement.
{"property": "XPS core-level shifts at a defect", "host": "β-Si₃N₄", "formula": "Si3N4", "space_group": "P6_3/m", "defect": "Al on a site of Si next to O on a site of N", "symbol": "Al_Si–O_N(0)", "charge": 0, "series": ["Core-level shifts of O in β-Si₃N₄", "Core-level shifts of Al in β-Si₃N₄", "Core-level shifts of the host's atoms around a guest on a site of Si next to O on a site of N in β-Si₃N₄"], "method": "Every value is calculated by DFT, and not measured, in the plane-wave PAW program VASP 6.6.1. The cell has 168 sites, on a lattice from r²SCAN in our DFT code, with one mean-value k-point, a cutoff of 410 eV and the PAW files Al_GW, N, O and Si_GW. The start is the lowest state of this charge in an earlier search of many sites, shapes and spins, in r²SCAN and HSE06. Its relaxation is in the meta-GGA r²SCAN, as a closed shell. That state's bonds, charges and core levels are used to choose at most three atoms, within 5.5 Å of the defect. On that structure, r²SCAN, the screened hybrid HSE06 and the GGA PBEsol give each one's binding energy as the difference of two total energies (ΔSCF), without and with a whole core hole. Its electron leaves the cell, the valence electrons relax, and the atoms and the other core electrons are held. The hole has no spin, and there is no spin–orbit coupling. Such an energy holds a constant of the PAW file, so only its shift is given, from a reference in the same supercell. Our own code aligns each cell with the perfect one by its far atoms' core levels, and takes out the potential of a charged defect's images, as Kumagai and Oba's point charges (Phys. Rev. B 89, 195205) in the crystal's calculated static permittivity. Bader charges are from critic2, with the smooth valence density summed in the whole density's basins, so they can differ from all-electron ones. The warm-ups start from neutral atoms' density, which in a charged cell draws a harmless warning from VASP's mixer (BRMIX).", "definitions": "A positive shift is to a higher binding energy. It's that between two peaks of one sample, with one Fermi level, in the limit of few defects. A defect that moves the Fermi level also moves all the peaks together, which isn't counted. A charged defect's own potential is counted, with no screening by free carriers or by a nearby defect of the other sign. The initial-state part is from the Kohn–Sham core level in the ground state, and the screening part is the rest, which is negative where the electrons screen the hole better than at the reference. The final state is the one that an SCF with a closed shell reached, and there are no satellites, widths or intensities. Few atoms lie beside a dilute defect, so a shift doesn't show that its peak could be seen. A small v is a vacancy.", "lab_check": "This method missed its lab check, whose mark was a mean miss of 25%. On 36 shifts of a host's atom with one or two known bonds changed, r²SCAN's mean miss was 0.63 eV, or 56% of the measured shifts' mean size (59% in HSE06 and 52% in PBEsol). Of the 34 that were measured at 0.3 eV or more, it gave 33 the right sign and 1 almost no shift, but it gave the smaller shift of Si–H in silicon the wrong sign. All are lines of O, C, Si, Ge or As, so no metal's line was checked, and none was measured at a lone defect in a bulk crystal. They are of the same bond at a surface, at an interface or in a film, where its strain, screening and charge differ. Our shift was too large in 13 of the 14 where our defect was charged (mostly O–H), and too small in 15 of the 22 where it was neutral. On 6 shifts between two forms of a guest, mostly in heavily doped or implanted samples, r²SCAN's mean miss was 2.55 eV (89%), with every sign right. Most of that miss is from two shifts in SiO₂ between forms of opposite charge, which it made about 2.5 times too large.", "known_error": "In our tests in r²SCAN, a cell about twice as large moved 35 shifts at 16 charged defects by a mean 0.02 eV (1.5% of their mean size) and at most 0.08, and 12 shifts at 6 neutral ones by a mean 0.04 eV (6%) and at most 0.15, at a deep defect in silicon. A cutoff of 600 eV with harder PAW files for the light elements moved 20 shifts by a mean 0.01 eV (0.7%). Like atoms' core levels in the perfect cells differ by up to 0.04 eV, and mostly by under 0.01, so a shift of under 0.1 eV means little. Searching 61 defects again, with three times the random moves, found a lower state at 7 of their 183 stable charges (4%).", "notes": ["In our tests on a few gas molecules, the frozen core of this PAW file for Al put two Al 2p shifts a mean 0.15 eV (12%) off all-electron ΔSCF's in PySCF."], "lines": [{"line": "O 1s", "atom": "O1", "which": "the defect's own O", "neighbours_in_r²SCAN": "2 Si at 1.74 Å and 1 Al at 1.89 Å", "Bader_charge_in_r²SCAN_e": -1.69, "against": "the line of O_N(+1) in the same crystal", "shift_eV": {"r²SCAN": -0.95, "HSE06": -0.97, "PBEsol": -0.92}, "agreement_between_methods": "The three methods agree on the sign. They span 0.05 eV, or 5% of their mean size.", "parts_in_r²SCAN_eV": {"initial_state": -1.15, "screening": 0.2}, "alignment_and_images_included_in_r²SCAN_eV": -0.44, "reference_sites_in_r²SCAN": [{"neighbours": "3 Si at 1.80 Å", "Bader_charge_e": -1.69}]}, {"line": "Al 2p", "atom": "Al2", "which": "the defect's own Al", "neighbours_in_r²SCAN": "3 N at 1.81 Å and 1 O at 1.89 Å", "Bader_charge_in_r²SCAN_e": 2.44, "against": "the line of Al_Si(-1) in the same crystal", "shift_eV": {"r²SCAN": 1.35, "HSE06": 1.37, "PBEsol": 1.3}, "agreement_between_methods": "The three methods agree on the sign. They span 0.07 eV, or 5% of their mean size.", "parts_in_r²SCAN_eV": {"initial_state": 1.28, "screening": 0.07}, "alignment_and_images_included_in_r²SCAN_eV": 0.43, "reference_sites_in_r²SCAN": [{"neighbours": "4 N at 1.83 Å", "Bader_charge_e": 2.42}]}, {"line": "N 1s", "atom": "N6", "which": "the N whose bonds the defect changes most, or one of several such, which is on or near a site of its own, 1.8 Å from the nearest part of the defect", "neighbours_in_r²SCAN": "2 Si at 1.69 to 1.70 Å and 1 Al at 1.81 Å", "Bader_charge_in_r²SCAN_e": -2.32, "against": "the line of N on the same kind of site in the perfect crystal", "shift_eV": {"r²SCAN": -0.76, "HSE06": -0.77, "PBEsol": -0.72}, "shift_from_the_mean_line_of_all_its_sites_eV": {"r²SCAN": -0.66, "HSE06": -0.67, "PBEsol": -0.63}, "agreement_between_methods": "The three methods agree on the sign. They span 0.05 eV, or 7% of their mean size.", "parts_in_r²SCAN_eV": {"initial_state": -0.8, "screening": 0.04}, "alignment_and_images_included_in_r²SCAN_eV": -0.01, "reference_sites_in_r²SCAN": [{"is_this_atom's": true, "share": 0.75, "neighbours": "3 Si at 1.73 to 1.74 Å", "Bader_charge_e": -2.31, "shift_from_the_mean_eV": 0.1}, {"share": 0.25, "neighbours": "3 Si at 1.73 Å", "Bader_charge_e": -2.31, "shift_from_the_mean_eV": -0.3}]}], "structure_in_r²SCAN": {"shape": "One O lies on a 3-fold site of N, with 2 Si at 1.74 Å and 1 Al at 1.89 Å. One Al lies on a 4-fold site of Si, with 3 N at 1.81 Å and 1 O at 1.89 Å. Those two atoms are 1.89 Å apart. The site of N that holds O is of kind 2 of 2, which has 3 Si at 1.73 Å in the perfect crystal.", "largest_force_eV_per_Å": 0.02, "triplet_above_the_closed_shell_at_this_structure_and_k_point_eV": 5.36, "nearest_and_most_shifted_atoms": {"columns": "atom, x, y and z (Å from the defect's middle), Bader charge (e), and initial-state shift (eV; Al 2p, N 1s, O 1s and Si 2p) from its own site in the perfect crystal, or for one of the defect's own atoms from its reference", "rows": ["O1 -0.130 -0.935 0.000 -1.69 -1.15", "Al2 0.131 0.935 0.000 +2.44 +1.28", "Si3 1.300 -1.919 0.000 +3.10 +0.74", "Si4 -1.757 -1.545 -0.001 +3.10 +0.72", "N5 -1.557 1.585 0.000 -2.31 -0.71", "N6 0.963 1.381 1.543 -2.32 -0.80", "N7 0.964 1.381 -1.542 -2.32 -0.80", "N8 -1.524 -3.240 -0.002 -2.31 +0.24", "N9 2.625 -0.828 0.000 -2.31 +0.34", "N10 1.280 -2.820 -1.456 -2.31 +0.26", "N11 1.280 -2.819 1.457 -2.31 +0.26", "N12 -2.530 -1.049 1.447 -2.31 +0.24", "N13 -2.530 -1.049 -1.449 -2.31 +0.24", "N14 -0.114 -0.820 -2.882 -2.31 +0.08", "N15 -0.114 -0.820 2.882 -2.31 +0.08", "Si16 0.105 0.911 -2.922 +3.09 -0.28", "Si17 0.105 0.911 2.923 +3.09 -0.28"]}, "references": {"Al_Si(-1)": "One Al lies on a 4-fold site of Si, with 4 N at 1.83 Å.", "O_N(+1)": "One O lies on a 3-fold site of N, with 3 Si at 1.80 Å. The site of N that holds O is of kind 2 of 2, which has 3 Si at 1.73 Å in the perfect crystal."}, "primitive_cell_Å": ["0.0000 0.0000 -2.9061", "3.8027 -6.5865 0.0000", "-7.6055 0.0000 0.0000"], "supercell_matrix": [[0, 2, 1], [0, 1, -1], [-4, -1, 0]], "nearest_image_Å": 13.2}, "run_times": ["r²SCAN relaxation in VASP, with core levels and a triplet's single point, 3 runs (168 atoms): 352 to 627 s each on 16 vCPUs (AMD EPYC).", "r²SCAN relaxation of the perfect cell in VASP, with core levels and Bader charges (168 atoms): 447 s on 16 vCPUs (AMD EPYC).", "r²SCAN single point in VASP, and its Bader charges in critic2, 4 runs (168 atoms): 265 to 334 s each on 16 vCPUs (AMD EPYC).", "r²SCAN single points without a core hole and with each, in VASP, from a semilocal warm-up, 4 runs (168 atoms): 317 to 740 s each on 16 vCPUs (AMD EPYC).", "HSE06 single point without a core hole, in VASP, from a semilocal warm-up, 4 runs (168 atoms): 680 to 846 s each on 16 vCPUs (AMD EPYC, Intel Xeon).", "HSE06 single point with a core hole, in VASP, from a semilocal warm-up, 7 runs (168 atoms): 758 to 1,240 s each on 16 vCPUs (AMD EPYC, Intel Xeon).", "PBEsol single points without a core hole and with each, in VASP, from a semilocal warm-up, 4 runs (168 atoms): 159 to 309 s each on 16 vCPUs (AMD EPYC, Intel Xeon).", "PBEsol single point without a core hole, in VASP, from a semilocal warm-up (168 atoms): 168 s on 16 vCPUs (AMD EPYC)."]}